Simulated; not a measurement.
{"formula": "Cs2CrCl4", "space_group": "I4/mmm", "property": "relaxed structure and formation energy", "method": {"name": "r²SCAN+U+rVV10 (U = 1 eV on Cr)", "program": "dft", "known_error": "On oxides and halides with a U in our tests, it missed measured formation enthalpies by 0.03 eV per atom and volumes by 2% on average. Its competing phases and elements may have used any of our builds. Put on one zero, their energies agreed within 0.13 meV per atom in nine of ten, but about one magnetic run in fifty ended in another state."}, "notes": ["The hull is built from a list of measured and predicted phases of these elements, in the same method. Most of those were relaxed by a learned potential and then loosely by DFT, which in a few left the potential's cell as it was.", "The energies of the metals with a U, and of O₂, F₂ and Cl₂, each have a shift that is fitted to measured formation enthalpies.", "The states at the Fermi level are averaged over about 0.1 eV.", "A label such as Cl1 counts that element's sites, in the structure's order.", "The formation energy is relative to bcc Cs, Cr's fitted energy and Cl₂'s fitted energy.", "A real form can lie above another if it is made at high pressure or temperature. DFT can also misrank two forms, as r²SCAN puts rutile above anatase, and hcp Co above bcc.", "r²SCAN+U+rVV10 can choose the wrong magnetic order, or give one to a crystal that really has none."], "caution": "Some of these results are doubtful; see the notes after them.", "values": {"formation_energy_eV_per_atom": -1.937, "energy_above_hull_meV_per_atom": 15, "band_gap_eV": 0.0, "states_at_fermi_level_per_eV_per_atom": 0.1, "unenhanced_sommerfeld_coefficient_mJ_per_K2_per_mol_of_atoms": 0.23, "density_g_per_cm3": 3.54, "volume_Å3_per_atom": 30.76, "magnetic_order": "ferromagnetic", "kind_of_order_is_decided_in_this_method": false, "net_moment_μB_per_formula_unit": 4.0, "dimensions_of_bonding": 3, "is_polar": false, "nearest_neighbours_Å": {"Cr–Cl": 2.43, "Cs–Cl": 3.46}, "neighbours": {"Cs": "9 Cl (1 at 3.46, 4 at 3.47 and 4 at 3.62 Å)", "Cr": "6 Cl (2 at 2.43 and 4 at 2.56 Å) [CrCl₆ octahedron]", "Cl1": "2 Cr at 2.56 Å (180° apart) and 4 Cs at 3.47 Å", "Cl2": "1 Cr at 2.43 Å and 5 Cs (1 at 3.46 and 4 at 3.62 Å)"}, "lowest_mixture_of_other_formulas": [{"formula": "CsCrCl3", "space_group": "C2/c", "share_of_atoms": 0.714, "formation_energy_eV_per_atom": -1.8, "structure_is_from": "the Materials Project"}, {"formula": "CsCl", "space_group": "Pm-3m", "share_of_atoms": 0.286, "formation_energy_eV_per_atom": -2.285, "structure_is_from": "the Materials Project"}], "energy_above_that_mixture_meV_per_atom": 2}, "structure": {"cell": {"a": 5.114, "c": 16.462}, "sites": [["Cs", "4e", 0, 0, 0.3576], ["Cr", "2a", 0, 0, 0], ["Cl", "4c", 0, 0.5, 0], ["Cl", "4e", 0, 0, 0.1474]], "relaxed_in": "r²SCAN+U+rVV10 (U = 1 eV on Cr)", "before_relaxation": {"source": "a calculated one from the Materials Project", "space_group": "I4/mmm", "cell": {"a": 5.108, "c": 16.82}, "sites": [["Cs", "4e", 0, 0, 0.3574], ["Cr", "2a", 0, 0, 0], ["Cl", "4c", 0, 0.5, 0], ["Cl", "4e", 0, 0, 0.1457]]}}, "notes_on_the_results": {"notes": ["A learned potential took the relaxation's first steps, and DFT finished it. Its relaxation looked for no distortion of lower symmetry, except any that an order of spins or orbitals brings. A separate calculation of its harmonic phonons, in the same method, gave an imaginary mode. That may mean that the crystal would distort at 0 K, but in a metal or a magnet it can also be only an error of that calculation. These values are for the structure as given.", "Through its 6 Cl, Cr shares corners with 4 Cr (Cr–Cl–Cr 180°). That count leaves out Cs.", "The crystal lies 15 meV per atom above another structure of this formula, one built by analogy with a form of Rb₂CrCl₄, in space group Cmce. That structure has a formation energy of −1.952 eV per atom and 31.6 Å³ per atom, and is listed with 14 atoms in its primitive cell. On its own mesh of k-points, that structure's gap is 1.7 eV in r²SCAN+U+rVV10 (a full calculation may find another magnetic order, and a gap that differs by about 1 eV).", "The relaxed crystal is itself among the listed phases, one from the Materials Project, and the Materials Project or the COD lists a sample in its space group.", "The magnetic order is undecided, since the lowest states are too close to rank with confidence.", "The Cr ions lie on a symmetry axis and, by a rough count from the net moment, may have their d level partly filled, and no run started from a Jahn–Teller distortion that alternates from ion to ion. So r²SCAN+U+rVV10 could have missed a gap that needs such a distortion, or an order of the orbitals or charges.", "Occupations of the d shells' natural orbitals, out of 1 for each spin, with U = 1 eV on Cr: Cr, majority 0.99 × 3, 0.88, 0.38 and minority 0.14, 0.10, 0.04 × 3.", "The electrons with a U may settle in several states, and this is the lowest that a search found in this cell.", "Its electrons could fill whole bands, but these overlap the next by at least 0.82 eV.", "The crystal comes out as a metal with its U, which suits insulators: a U favours moments, and an order of charges or orbitals that would open a gap can be missed."]}, "run_times": {"relaxation_and_ground_state": ["r²SCAN+U+rVV10 single point, 8 runs (spin-polarised): from 8 s (7 atoms, 32 k-points, light settings) to 16 s (14 atoms, 64 k-points, light settings) on 4 vCPUs (AMD EPYC), summing to 93 s.", "r²SCAN+U+rVV10 single point, 6 runs (spin-polarised): from 8 s (14 atoms, 64 k-points, light settings) to 1.8 min (28 atoms, 128 k-points, light settings) on 16 vCPUs (AMD EPYC), summing to 2.8 min.", "r²SCAN+U+rVV10 search for the lowest filling of the orbitals, 2 runs (7 atoms, 16 k-points, spin-polarised, light settings): 10 to 12 s each on 4 vCPUs (AMD EPYC).", "r²SCAN+U+rVV10 relaxation (7 atoms, 200 k-points, spin-polarised, 5 steps): 14 s on 16 vCPUs (AMD EPYC).", "r²SCAN+U+rVV10 single point with band energies, 2 runs (7 atoms, 392 k-points, spin-polarised): 8 s (bands at 17 k-points) and 21 s (bands at 111 k-points) on 16 vCPUs (AMD EPYC).", "Together these used 64 vCPU-minutes."]}}